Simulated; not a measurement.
{"formula": "Ba2O(OH)2", "space_group": "C2/m", "property": "refractive index and optical absorption", "method": {"name": "r²SCAN by independent particles, moved to HSE06's gap, without excitons, local fields, phonons or spin–orbit coupling", "program": "dft", "known_error": "In our tests on 54 crystals with direct gaps over 1.2 eV, it missed the refractive index measured below the gap by 3% on average, while Abbe numbers were about a quarter too high, and absorption near the edge was often only half the measured."}, "notes": ["Coordinates of k are in the reciprocal axes of the conventional cell.", "The remaining notes are on the crystal's structure and ground state.", "The gap in r²SCAN is typically 20 to 30% too narrow, by our tests."], "values": {"refractive_index_at_long_wavelengths": 1.79, "electronic_permittivity": 3.21, "refractive_index_at_589_nm": 1.82, "refractive_index_at_589_nm_by_polarisation": {"along c": 1.79, "perpendicular to the bc plane": 1.84, "along b": 1.84}, "birefringence_at_long_wavelengths": 0.052, "birefringence_at_589_nm": 0.057, "abbe_number": 39, "onset_of_direct_absorption_at_1_per_μm_eV": 4.7, "onset_above_band_gap_eV": 0.34, "onset_of_direct_absorption_at_10_per_μm_eV": 5.65, "direct_absorption_at_589_nm_per_μm": 0, "efficiency_of_an_ideal_solar_cell_0.5_μm_thick_by_direct_absorption_percent": 0.0}, "structure": {"cell": {"a": 13.469, "b": 3.735, "c": 4.303, "beta": 97.49}, "sites": [["Ba", "4i", 0.3667, 0, 0.7886], ["O", "2a", 0, 0, 0], ["O", "4i", 0.1669, 0, 0.7055], ["H", "4i", 0.0976, 0, 0.762]], "relaxed_in": "r²SCAN", "starting_structure": "a calculated one from the Alexandria database"}, "ground_state": {"method": "r²SCAN", "program": "dft", "energy_above_hull_meV_per_atom": 19, "magnetic_order": "none"}, "notes_on_the_results": {"notes": ["Every transition is moved up by 0.95 eV, which makes the least direct gap 4.64 eV, as in HSE06. The band gap in HSE06 is 4.36 eV, and without phonons nothing is absorbed between the two.", "The transition across r²SCAN's least direct gap, at the zone-boundary point k = (1, 0, 0), is weak: its Kane energy 2|p|²/m is 0.09 eV, as a mean over polarisations. The first transition at that point whose mean Kane energy is 1 eV or more lies 2.76 eV higher.", "Some polarisation reaches 1 per μm at 4.67 eV, and at 5.05 eV all of them do, a spread of 0.38 eV. The first polarisation lies at 35° from c and the last at 37° from a, 84° apart.", "Up to 12 eV, the mean ε₂, smoothed by 0.1 eV, has peaks of 1.1 at 6.0 eV, 3.5 at 7.7 eV and 3.8 at 8.6 eV.", "The onsets share the error of HSE06's gap. In our tests on crystals other than halides to which it gave 4 to 6 eV, HSE06 missed 14 measured band gaps by 0.4 eV on average, nearly always too narrow, and 28 edges of absorption by as much, either way."]}, "run_times": {"this_property": ["HSE06 single point with band energies (7 atoms, 60 k-points, bands at 4 k-points): 4 s on 16 vCPUs (AMD EPYC).", "r²SCAN single point with independent-particle optics (7 atoms, 160 k-points, 80-point k-mesh for the optics, 53 bands, k·p interpolation between the k-points): 23 s on 4 vCPUs (AMD EPYC).", "r²SCAN single point with independent-particle optics (7 atoms, 160 k-points, 1 k-point for the optics, 24 empty bands): 6 s on 4 vCPUs (AMD EPYC).", "Together these used 3.0 vCPU-minutes."]}}